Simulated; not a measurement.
{"formula": "Ag2MgSiS4", "space_group": "I-4", "property": "piezoelectric response", "method": {"name": "r²SCAN, from the Berry phases and stresses of strained cells, the Born charges and the vibrations at Γ, at 0 K", "program": "dft", "known_error": "In our tests of r²SCAN on three crystals like wurtzite, d₃₃ was 2 to 20% from the measured one, and a soft crystal's coefficients, or those whose electrons' and atoms' parts largely cancel, can be much further off."}, "notes": ["The coefficients are the independent ones of one domain, in Voigt's notation, with x along a and y in the plane of a and b. e is for a held strain, and d for a free crystal.", "The remaining notes are on the crystal's structure and ground state.", "r²SCAN puts Cu's and Ag's filled d levels too high, so such a compound's gap is typically 0.6 to 1.1 eV too narrow, and can close."], "structure": {"cell": {"a": 5.713, "c": 10.619}, "sites": [["Ag", "2a", 0, 0, 0], ["Ag", "2c", 0, 0.5, 0.25], ["Mg", "2b", 0, 0, 0.5], ["Si", "2d", 0, 0.5, 0.75], ["S", "8g", 0.2089, 0.276, 0.6348]], "relaxed_in": "r²SCAN", "starting_structure": "a calculated one from the Alexandria database"}, "values": {"largest_longitudinal_e_C_per_m2": 0.38, "largest_longitudinal_d_pC_per_N": 9.6, "largest_shear_d_pC_per_N": 20.6, "size_of_hydrostatic_d_pC_per_N": 0.0, "largest_longitudinal_g_mV_m_per_N": 130, "largest_thickness_coupling_k2_percent": 2.3, "largest_shear_thickness_coupling_k2_percent": 10.5, "largest_clamped_film_e31f_C_per_m2": 0.47, "largest_harvesting_figure_GPa": 3.2, "e_C_per_m2": {"e14": 0.39, "e15": -0.08, "e31": -0.07, "e36": 0.19}, "d_pC_per_N": {"d14": 20.2, "d15": -4.1, "d31": -2.9, "d36": 7.6}, "elastic_constants_GPa": {"C11": 79.7, "C12": 55.0, "C13": 55.4, "C33": 76.2, "C44": 19.3, "C66": 25.2, "C16": 0.4}}, "ground_state": {"method": "r²SCAN", "program": "dft", "energy_above_hull_meV_per_atom": 6, "magnetic_order": "none"}, "notes_on_the_results": {"notes": ["The longitudinal e is largest in size along (x, y, z) = (0.51, 0.64, 0.58), at +0.38 C/m². Of that, −0.55 comes from the electrons with the atoms held, and +0.93 from the atoms' shifts.", "A plate's most nearly longitudinal thickness vibration has a coupling k² of up to 2.3%, with the plate's normal along (x, y, z) = (0.49, 0.64, 0.59). Along it, the static permittivity with the cell held is 7.7, and the stiffness against stretching is 91 GPa. A shear thickness vibration's k² is up to 10.5%, with the normal along (x, y, z) = (0.63, 0.77, 0.00).", "In a film that its substrate holds in the plane, the transverse coefficient e₃₁,f, which is the charge on its faces for a stretch in the plane, is up to 0.47 C/m² in size, with the film's normal along (x, y, z) = (0.46, 0.66, 0.59). The harvesting figure e₃₁,f²/ε is up to 3.2 GPa, with the normal along (x, y, z) = (0.46, 0.65, 0.60), where the film's relative permittivity is 7.8.", "In size, the largest longitudinal d is 9.6 pC/N, along (x, y, z) = (0.49, 0.65, 0.58). The largest voltage coefficient g of a plate with electrodes on its faces, which is d over the free crystal's permittivity, both along its normal, is 130 mV m/N, along (x, y, z) = (0.48, 0.64, 0.60). The largest shear coefficient of any cut is 20.6 pC/N in size, with the field along (x, y, z) = (0.63, 0.77, 0.00), and the shear in a plane that contains the field. The crystal isn't polar, so an equal pressure on all sides gives no polarisation."]}, "run_times": {"this_property": ["r²SCAN DFPT Γ-point phonons, permittivity and Born charges with their ground state (8 atoms, 5×5×5 k-mesh, 6×6×6 k-mesh for the field's response in a reduced basis): 6.1 min on 16 vCPUs (AMD EPYC).", "r²SCAN single point with Berry-phase polarisation, 5 runs (8 atoms, 5×5×5 k-mesh): 20 to 50 s each on 4 vCPUs, summing to 3.0 min.", "Together these used 1.8 vCPU-hours."]}}